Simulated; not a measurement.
{"formula": "NbNiGe2", "space_group": "P4/nmm", "property": "magnetic moments under pressure", "method": {"name": "r²SCAN, from cells of slightly less and more volume with the shape and atoms relaxed, at 0 K", "program": "dft", "known_error": "In our tests of r²SCAN on three strongly magnetic metals, the net moment's fall with pressure was within 12% of the measured one in two of them, but three times too small in YFe₂, and in 29 crystals whose d ln m/d ln V was 1 or more, another meta-GGA found no magnetic order in half, and typically differed by a factor of two in the rest."}, "notes": ["The remaining notes are on the crystal's structure and ground state.", "r²SCAN can give a metal moments that are too large, or that the real one lacks, and can choose the wrong order."], "caution": "The crystal's structure or ground state is in some doubt; see the notes after the results.", "structure": {"origin_choice": 2, "cell": {"a": 3.66, "c": 8.854}, "sites": [["Nb", "2c", 0.25, 0.25, 0.2686], ["Ni", "2a", 0.75, 0.25, 0], ["Ge", "2b", 0.75, 0.25, 0.5], ["Ge", "2c", 0.25, 0.25, 0.8304]], "relaxed_in": "r²SCAN", "starting_structure": "a calculated one from the Open Quantum Materials Database"}, "values": {"log_moment_slope_with_log_volume": 0.61, "hydrostatic_bulk_modulus_GPa": 163}, "ground_state": {"method": "r²SCAN", "program": "dft", "energy_above_hull_meV_per_atom": 23, "magnetic_order": "antiferromagnetic", "kind_of_order_is_decided_in_this_method": false}, "notes_on_the_results": {"notes": ["With 2% less and more volume (steps of 0.02 in ln V), and the shape and atoms relaxed, in the same magnetic order, the pressure changes by +3.42 and −3.12 GPa, which is a bulk modulus of 163 GPa. Each 1% of volume changes a by 0.31% and c by 0.38%.", "The integral of the spin density's size, which is 0.16 μB per atom, changes by −1.19% when squeezed and by +1.25% when stretched, so d ln m/d ln V is 0.61.", "The remaining notes are on the crystal's structure and ground state.", "The magnetic order is undecided, since the lowest states are too close to rank with confidence."]}, "run_times": {"this_property": ["r²SCAN relaxation in a fixed cell, 5 runs (16 atoms, 392 k-points, spin-polarised): from 26 s (2 steps) to 53 s (3 steps) on 16 vCPUs (AMD EPYC), summing to 3.4 min."]}}